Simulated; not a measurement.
{"formula": "YNiZn4", "space_group": "P-6m2", "property": "electric field gradients and quadrupole couplings", "method": {"name": "r²SCAN", "program": "our DFT code", "known_error": "In our tests on 74 crystals, 83 quadrupole couplings of various elements lay typically 10% from the measured ones, and within 25% four times in five, though small ones can be far off."}, "notes": ["The gradients are for atoms at rest. Vzz is the tensor's principal value of largest size. A coupling is the size of eQVzz/h, for the isotope's tabulated quadrupole moment Q (Stone, IAEA, INDC(NDS)-0833, 2021). A site's number counts its element's sites in the structure's order.", "The gradient at Ni is less sure than the known error says. In our repeats of gradients over 0.3 × 10²¹ V/m² that passed our other checks, our DFT code's and VASP's sizes differed by over a quarter at 17 of 48 sites of Ni and 12 of 44 of Ir, against 4% of all others."], "caution": "Some of these results are doubtful; see the notes after them.", "structure": {"cell": {"a": 5.128, "c": 4.15}, "sites": [["Y", "1a", 0, 0, 0], ["Ni", "1c", "1/3", "2/3", 0], ["Zn", "1e", "2/3", "1/3", 0], ["Zn", "3k", 0.4964, 0.5036, 0.5]], "relaxed_in": "r²SCAN", "starting_structure": "a guess, made by putting other elements into another crystal's structure, and relaxing or resizing it with learned potentials"}, "values": {"sites": {"Y": {"Vzz_1e21_V_per_m2": 4.47, "asymmetry": 0.0}, "Ni": {"Vzz_1e21_V_per_m2": -1.11, "asymmetry": 0.0, "isotope": "61Ni", "quadrupole_coupling_size_MHz": 4.36, "highest_NQR_line_MHz": 2.18}, "Zn1": {"Vzz_1e21_V_per_m2": -2.12, "asymmetry": 0.0, "Vzz_axis": "along c", "isotope": "67Zn", "quadrupole_coupling_size_MHz": 6.24, "highest_NQR_line_MHz": 1.87}, "Zn2": {"Vzz_1e21_V_per_m2": -3.59, "asymmetry": 0.71, "Vzz_axis": "along c", "isotope": "67Zn", "quadrupole_coupling_size_MHz": 10.6, "highest_NQR_line_MHz": 2.94}}}, "ground_state": {"method": "r²SCAN", "program": "our DFT code", "energy_above_hull_meV_per_atom": 6, "magnetic_order": "none"}, "notes_on_the_results": {"notes": ["At Y and Ni, a coarser mesh of k-points may change the gradient by up to a quarter, or by 0.04 × 10²¹ V/m² where it is small."]}, "run_times": {"this_property": ["Our DFT code, r²SCAN single point with electric field gradients, 2 runs (6 atoms): 38 s (2,205 k-points) and 75 s (5,120 k-points) on 4 vCPUs (AMD EPYC)."]}}